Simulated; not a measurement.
{"formula": "Sr3Al3Ge2SbO14", "space_group": "P321", "property": "point defect", "of": {"defect": "Ga on Ge's site"}, "method": {"name": "HSE06 supercell at one k-point, with the atoms held where r²SCAN left them after a search in PBEsol, and corrected for its size", "program": "VASP 6.6.1, with our DFT code for the band gap and the permittivities, and pydefect 0.10.1 for the correction"}, "notes": ["Charges from +3 to −1 were calculated, in a supercell of 69 atoms whose images lie 9.7 Å apart. There, at one mean-value k-point, away from Γ, VASP relaxed 19 defect structures with PBEsol, and then, with r²SCAN, the best at each charge that the defect held. A relaxation stops, often at its first step in the second functional, once it is predicted to gain under 4 meV more in the first or 8 meV in the second, and that gain is counted. One that runs out of steps may have up to 50 meV left. The size correction (after Kumagai and Oba) uses a static permittivity of 9.5 to 12.5 by axis.", "VASP then ran HSE06 on four of the defect's structures and on the perfect cell, with the atoms held. Those are the states that were stable in r²SCAN or might become so, and the hybrid hasn't tested any other charge. The valence-band top is the perfect cell's highest level, moved by r²SCAN's step from its k-point to the true top, and the gap of 5.5 eV is HSE06's by our DFT code. These values leave out spin–orbit coupling, which hardly changes the ground state's gap.", "This Ga has no valence electron left to give once the defect's charge is −1, so at +1 the further holes are on the host's atoms. Only the nearest neighbours are listed, so longer bonds may be left out.", "The remaining notes are on the crystal's structure and ground state.", "The gap in r²SCAN is typically 20 to 30% too narrow, by our tests."], "caution": "Some of these results are doubtful; see the notes after them.", "structure": {"cell": {"a": 8.311, "c": 5.051}, "sites": [["Sr", "3e", 0.4259, 0, 0], ["Al", "3f", 0.7512, 0, 0.5], ["Ge", "2d", "1/3", "2/3", 0.4771], ["Sb", "1a", 0, 0, 0], ["O", "2d", "1/3", "2/3", 0.8167], ["O", "6g", 0.0968, 0.2195, 0.7633], ["O", "6g", 0.1586, 0.6998, 0.334]], "relaxed_in": "r²SCAN", "starting_structure": "a calculated one from the Materials Cloud three-dimensional crystals database, as copied in the data set Massive Atomic Diversity"}, "values": {"host_band_gap_eV": 5.47, "stable_charges": [1, 0, -1], "transition_levels": [{"charges": "+1/0", "above_valence_band_eV": 0.69, "below_conduction_band_eV": 4.77}, {"charges": "0/-1", "above_valence_band_eV": 1.29, "below_conduction_band_eV": 4.17}]}, "ground_state": {"method": "r²SCAN", "program": "our DFT code", "energy_above_hull_meV_per_atom": 0, "magnetic_order": "none"}, "notes_on_the_results": {"notes": ["As the Fermi level rises through the gap, the defect's charge goes from +1 to 0, then −1. (+1/0) lies 0.69 eV above the valence-band top and 4.77 eV below the conduction-band bottom. (0/−1) lies 1.29 eV above the valence-band top and 4.17 eV below the conduction-band bottom.", "Counting from the valence-band top, the study from r²SCAN's energies, in the same gap, has (+1/0) at 0.47 eV; (0/−1) at 1.32 eV.", "At a charge of −1, it has 4 O at 1.81 to 1.86 Å, where Ge had 4 O at 1.72 to 1.76 Å. At a charge of 0, with one unpaired electron and 84% of the atoms' spin on one O, it has 4 O at 1.81 to 1.86 Å, where Ge had 4 O at 1.72 to 1.76 Å. At a charge of +1, it has 4 O at 1.75 to 1.94 Å, where Ge had 4 O at 1.72 to 1.76 Å, and lies 0.4 Å off the site, and one O atom has moved 1.0 Å off its site, and two O have formed a bond of 1.55 Å.", "At a charge of +2, HSE06 leaves a force of 0.9 eV/Å, net of any in the perfect cell, on an atom of a localised state that misses being stable by 0.22 eV, so that state might gain up to some tenths of an eV by relaxing.", "In the study in r²SCAN, the last hole at a charge of +1 is bound hardly more deeply, if at all, than one that traps itself in the perfect crystal, which gains 0.85 eV with its self-interaction avoided. So it may belong or pass to the host, and that charge may not be stable. HSE06 often makes so wide a gap too narrow, by a few tenths of an eV or, in the widest, by over 2 eV, so levels may lie further from one edge or both than is given, and one just inside the true gap may be missed."], "on_the_method": {"known_error": "Only two deep acceptors' levels were checked, which were 0.06 and 0.13 eV deeper than measured."}}, "run_times": {"this_property": ["Our DFT code, r²SCAN single point (23 atoms, 36 k-points): 21 s on 4 vCPUs (Intel Xeon Platinum 8259CL).", "Our DFT code, HSE06 single point with band energies (23 atoms, 36 k-points, bands at 2 k-points): 74 s on 16 vCPUs (AMD EPYC).", "Our DFT code, r²SCAN single point with band energies (23 atoms, 72 k-points, bands at 4 k-points): 18 s on 4 vCPUs (AMD EPYC).", "Our DFT code, r²SCAN DFPT Γ-point phonons, permittivity and Born charges with their ground state (23 atoms, 36 k-points, further k-points of its own for the field's response): 71 s on 16 vCPUs (AMD EPYC).", "pydefect, finite-size charge corrections, 23 runs: 2 to 3 s each on 4 vCPUs (AMD EPYC), summing to 66 s.", "Its runs, timed or not, include those on the perfect crystal, and the semilocal search for the defect's structures."]}}